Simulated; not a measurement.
{"formula": "MgTiO3", "space_group": "R-3", "property": "relaxed structure and ground state", "method": {"name": "BEEF-vdW", "program": "VASP 6.6.1", "in_general": "The crystal is relaxed with density functional theory in VASP, a plane-wave PAW code, using BEEF-vdW, a nonlocal van der Waals functional that was trained on molecules, solids and surfaces, with spin. DFT starts from a learned potential's guess (PET-MAD or PET-OMat) where that lies near the starting structure, and from the starting structure too where the guess goes far. A few collinear magnetic orders are tried wherever a moment survives, and the relaxation keeps the starting symmetry unless such an order lowers it. All this is at 0 K, for perfectly ordered crystals, without zero-point energy, spin–orbit coupling or a Hubbard U. VASP gives the energies, forces and stresses, and our own optimiser moves the atoms and the cell, with the stress corrected for the finite cutoff."}, "values": {"volume_Å3_per_atom": 10.63, "density_g_per_cm3": 3.76, "formation_energy_eV_per_atom": -2.987, "band_gap_eV": 3.58, "least_direct_gap_eV": 3.59, "magnetic_order": "none"}, "structure": {"cell": {"a": 5.112, "c": 14.09}, "sites": [["Mg", "6c", 0, 0, 0.1448], ["Ti", "6c", 0, 0, 0.3572], ["O", "18f", 0.0158, 0.3712, 0.9201]], "relaxed_in": "BEEF-vdW", "starting_structure": "a measured one from the Crystallography Open Database", "before_relaxation": {"space_group": "R-3", "cell": {"a": 5.054, "c": 13.898}, "sites": [["Mg", "6c", 0, 0, 0.1444], ["Ti", "6c", 0, 0, 0.355], ["O", "18f", 0.0174, 0.3726, 0.9203]]}}, "measured": ["Measured at an unlisted temperature: a = 5.054 Å and c = 13.898 Å (Yamanaka, American Mineralogist, 2005; COD 9003758). The relaxed volume is 3.7% larger. In the measured cell, the relaxed fractional coordinates put every atom within 0.04 Å of its measured place."], "notes_on_the_results": {"notes": ["Relaxed MgTiO₃: space group R-3, 10 atoms in the primitive cell, 10.63 Å³ per atom, 3.76 g/cm³", "Neighbours: Mg has 6 O (3 at 2.07 and 3 at 2.19 Å) [MgO₆ octahedron, angles 77 to 102°]. Ti has 6 O (3 at 1.87 and 3 at 2.15 Å) [TiO₆ octahedron, uneven bonds, angles 79 to 103°]. O has 2 Ti at 1.87 and 2.15 Å and 2 Mg at 2.07 and 2.19 Å. The shortest Mg–Ti distance is 2.99 Å, Mg–Mg 3.01 Å and Ti–Ti 3.03 Å.", "Formation energy: −2.987 eV per atom, from hcp Mg (space group P6_3/mmc), hcp Ti (space group P6_3/mmc) and O₂ molecules.", "Magnetism: no moments survive from a start with parallel spins.", "Band gap (BEEF-vdW): 3.58 eV, indirect, from a point near k = (0.42, −0.4, 0.33) to a point near k = (0.14, 0.36, 0.47). At their nearest, the two edges' k-points lie 0.21 Å⁻¹ apart. The least direct gap is 3.59 eV, at a point near k = (0.02, 0.43, 0.32). Here k is in the reciprocal axes of the conventional cell."]}, "run_times": {"this_calculation": ["VASP, BEEF-vdW single point, 2 runs (10 atoms): 74 s (4×4×4 k-mesh, spin-polarised, light settings) and 2.0 min (6×6×6 k-mesh) on 16 vCPUs (AMD EPYC).", "The learned potential PET-OMat, finite-difference Hessian to precondition DFT's relaxation (10 atoms): 8 s on 4 vCPUs (AMD EPYC).", "VASP, BEEF-vdW relaxation (10 atoms, 4×4×4 k-mesh, 4 steps): 97 s on 16 vCPUs (AMD EPYC).", "VASP, BEEF-vdW single point with band energies (10 atoms, 98 k-points, bands at 183 k-points): 1.8 min on 16 vCPUs (AMD EPYC).", "Together these used 1.8 vCPU-hours."]}}